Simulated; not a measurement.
{"step": "CH2CH* → CH2C* + H*", "face": "NiAl(110)", "about": "Part of a network of reactions for the thermal atomic layer deposition of NiAl on itself. The slab was cut from the crystal at rev-vdW-DF2's lattice (a = 2.881 Å), and is 6.2 Å thick, with its lowest 50% of atoms held and Al and Ni outermost. In rev-vdW-DF2 it had the lowest surface energy of 8 endings of 5 low-index faces that aren't polar, each in its smallest cell, at chemical potentials midway between those of the film's equilibria with its two neighbouring solids. In rev-vdW-DF2's tests of this slab with Cl, CO and an adatom, a finer k-mesh than the energies' moved an energy of adsorption by up to 0.02 eV (1.2%), a wider cell (where the site was the same) by 0.01 eV (1.1%), and more held layers by 0.04 eV (2.9%), where the percentages are of those energies' mean size.", "method": "Plane-wave PAW DFT in our DFT code. rev-vdW-DF2 made the structures and vibrations, from starts that learned potentials proposed, and r²SCAN+rVV10, optB88-vdW and RPBE are single points on those structures. optB88-vdW is close kin to rev-vdW-DF2, so their agreement shows little, and RPBE has no dispersion, so it binds large fragments too weakly. A star marks what is adsorbed. Each fragment is alone in its cell on a clean face, where a film that grows is crowded and rough. Energies are electronic, with no zero-point energy unless they say so. The slab is Al32Ni32, with its lowest 32 atoms held, in a cell of 0.94 nm² by 22.5 Å, with a dipole correction. Its k-mesh is 2×2 shifted for structures and 3×3 for energies, which are extrapolated from a Gaussian smearing of 0.2 eV. Each energy had a search for lower electronic states. rev-vdW-DF2's also tested for a magnet, and the other methods have spin only where it found one. Wavenumbers are with the slab held still, so by the reduced mass the stretch of a bond to one of its atoms is too low, by up to about half where that atom is much the lighter. Reactants and products are each at their lowest found, and apart, from runs that aren't among those timed here. Atoms count as bonded within 1.22 times the sum of their covalent radii plus 0.1 Å, and hollows of different stacking aren't told apart.", "search": "The learned potential PET-MAD began 18 scans and 40 guesses with the bonds half made, and refined the lowest, which it also tried at 24 other places. Another learned potential climbed from 32 copies of the lowest tops. DFT tried 2 of the lowest paths, and a lower one may exist. Moves between sites and conformers are taken to be faster than the step. One calculator jumped between all these structures, which is the likely cause of any warning on its trajectory's energy.", "known_errors": ["Against 15 barriers of small molecules on Ru, Rh, Ir and NiAl, derived from measurements (three are those of functionals that match molecular beams, one of them RPBE), the mean absolute error was 0.41 eV (46% of the mean size) in rev-vdW-DF2, 0.50 (55%) in r²SCAN+rVV10, 0.35 (39%) in optB88-vdW and 0.16 (18%) in RPBE. On average rev-vdW-DF2 put the 7 from the gas 0.56 eV (77%) too low, the 5 splittings on the surface 0.29 eV (31%) too low and the 3 recombinations 0.28 eV (22%) too high. In rev-vdW-DF2, 29 differences between them of over 0.2 eV (0.87 on average) were 58% off, and 86% had the right sign. So rev-vdW-DF2 missed our pass mark (0.2 eV and 25%, with differences under 50% off and 85% right in sign). RPBE met it. Trends between faces are barely tested. No measured case had a halogen, a precursor or a large ligand, or was on Mo or a silicide.", "A random 162 steps were searched again on PET-MAD alone, about three times as hard and from another seed. In rev-vdW-DF2 its top was over 0.1 eV lower (about 14% of a typical barrier) in 24, and that much higher in 11. Only 10 of the lower ones were converged saddles that lead to the products, and those were at most 0.5 eV lower.", "As a test of the program alone, VASP made r²SCAN+rVV10 single points on the same structures for 1099 steps of smaller fragments without spin. Its barriers differed from our DFT code's by a mean 0.004 eV (0.6% of their mean size), and by at most 0.03."], "outcome": "The top is a saddle that was converged on DFT's forces, with a negative curvature along its mode. DFT relaxations from its two sides gave the structures before and after it. Those could stop at 0.05 eV/Å, so either may be a shelf and no true minimum.", "top_above_the_reactants_eV": {"rev-vdW-DF2": 0.5, "r²SCAN+rVV10": 0.5, "optB88-vdW": 0.55, "RPBE": 0.55, "range": "0.05 eV, 10% of their mean size (0.05 eV without RPBE)"}, "reaction_energy_eV": {"rev-vdW-DF2": -0.03, "r²SCAN+rVV10": -0.11, "optB88-vdW": 0.03, "RPBE": -0.03, "range": "0.14 eV, of values near zero (0.14 eV without RPBE)", "signs": "too near zero to tell"}, "rates": {"about": "By transition-state theory, at kT/h over the highest in free energy of the top and the two sides, with no tunnelling, diffusion or count of equivalent paths. Where two fragments meet, a constant is per site, and is to be multiplied by both coverages. The adsorbate's atoms vibrate harmonically on a rigid slab, with imaginary modes and those under 50 cm⁻¹ raised to that, which understates the entropy of what is loosely bound.", "°C": [200, 300, 400], "forward": {"rev-vdW-DF2_zero_point_change_to_the_top_eV": -0.12, "rev-vdW-DF2_prefactor_over_the_top_at_300_°C_per_s": "8.9e+12", "log10_rate_constant_per_s": {"rev-vdW-DF2": [8.8, 9.6, 10.2], "r²SCAN+rVV10": [8.8, 9.6, 10.2], "optB88-vdW": [8.3, 9.2, 9.8], "RPBE": [8.4, 9.2, 9.9], "range": [0.5, 0.4, 0.4], "range_without_RPBE": [0.5, 0.4, 0.4]}}, "backward": {"rev-vdW-DF2_zero_point_change_to_the_top_eV": 0.0, "rev-vdW-DF2_prefactor_over_the_top_at_300_°C_per_s": "6.4e+12", "log10_rate_constant_per_s": {"rev-vdW-DF2": [7.0, 8.0, 8.8], "r²SCAN+rVV10": [6.2, 7.4, 8.3], "optB88-vdW": [7.1, 8.2, 8.9], "RPBE": [6.6, 7.7, 8.5], "range": [0.9, 0.8, 0.6], "range_without_RPBE": [0.9, 0.8, 0.6]}}}, "in_rev-vdW-DF2": {"apart": {"CH2CH*": "C to 1 Al and 2 Ni; C to 1 Ni", "CH2C*": "C to 2 Al and 2 Ni; C to 1 Ni", "H*": "H to 1 Al and 2 Ni"}, "along_the_path": {"before": {"eV_against_the_top_on_the_structures_mesh": -0.51, "parting_C1–H2_Å": 1.14, "bonded": "C to 1 Al and 2 Ni; H to 1 Ni; C to 1 Ni"}, "top": {"eV_against_the_top_on_the_structures_mesh": 0.0, "parting_C1–H2_Å": 1.77, "bonded": "C to 1 Al and 2 Ni; H to 1 Ni; C to 1 Ni"}, "after": {"eV_against_the_top_on_the_structures_mesh": -0.54, "parting_C1–H2_Å": 3.12, "bonded": "C to 2 Al and 2 Ni; H to 1 Al and 2 Ni; C to 1 Ni"}}, "at_the_top": {"bonds_to_the_slab_Å": {"C1–Ni(s)": [1.95, 2.03], "C1–Al(s)": [1.97], "H2–Ni(s)": [1.48], "C3–Ni(s)": [2.15]}, "own_bonds_Å": {"C1–C3": 1.39, "C3–H4": 1.09, "C3–H5": 1.1}, "bader_charge_e": -1.04, "bader_charges_e": {"C1": -0.9, "H2": -0.08, "C3": -0.12, "H4": 0.04, "H5": 0.02}, "work_function_eV": {"clean": 4.89, "with_it": 4.61}, "d_band_centre_of_the_bonded_atoms_when_clean_eV": -1.53, "largest_move_of_a_slab_atom_Å": 0.22, "wavenumbers_cm-1": "654i 183 232 321 372 399 477 674 886 1006 1294 1455 1924 2968 3050", "structure_Å": "C1 0.00 0.00 1.11; H2 1.61 0.64 1.45; C3 -0.08 -1.06 2.01; H4 -1.01 -1.28 2.54; H5 0.81 -1.49 2.50; Al(s) -1.36 0.95 0.05; Ni(s) 1.35 0.87 0.01; Ni(s) -0.41 -1.62 -0.04"}}, "run_times": ["a search for a fragment's poses with the learned potential PET-MAD (69 atoms): 127 s on 16 vCPUs (AMD EPYC).", "a search for a step's saddles with the learned potential PET-MAD (69 atoms): 316 s on 16 vCPUs (AMD EPYC).", "rev-vdW-DF2 search for a saddle and its ends in our DFT code, with the learned potential PET-MAD choosing the steps (69 atoms): 312 s on 16 vCPUs (AMD EPYC).", "rev-vdW-DF2 relaxation of a slab in our DFT code (64 atoms): 23 s on 16 vCPUs (AMD EPYC).", "rev-vdW-DF2 single point on a slab in our DFT code, with a search for lower electronic states, 3 runs (64 to 69 atoms): 11 to 198 s each on 16 vCPUs (AMD EPYC).", "r²SCAN+rVV10 single point on a slab in our DFT code, with a search for lower electronic states, 2 runs (64 to 69 atoms): 71 to 122 s each on 16 vCPUs (AMD EPYC, Intel Xeon).", "optB88-vdW single point on a slab in our DFT code, with a search for lower electronic states, 2 runs (64 to 69 atoms): 18 to 40 s each on 16 vCPUs (AMD EPYC).", "RPBE single point on a slab in our DFT code, with a search for lower electronic states, 2 runs (64 to 69 atoms): 17 to 33 s each on 16 vCPUs (AMD EPYC).", "searches for saddles and their ends with a learned potential, and not DFT (69 atoms): 5 s on one shared H100.", "rev-vdW-DF2 force constants of an adsorbate by finite differences in our DFT code (69 atoms): 328 s on 16 vCPUs (AMD EPYC)."]}